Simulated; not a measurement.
{"formula": "DyCoSn", "space_group": "Pnma", "property": "Bader charges", "method": {"name": "r²SCAN, with Bader's analysis of the density", "program": "our DFT code", "known_error": "In our tests on ten compounds of lanthanides with 4f in the core, our DFT code's charge on the lanthanide was 0.03 to 0.08 e higher than VASP's, and no other element's differed by more."}, "notes": ["A Bader charge is not an oxidation state: in a salt it's usually smaller, and in an alloy it also counts how the atoms share the space.", "Our own script averages the atoms' charges, and gives any maximum of the density on a bond between two like atoms of a non-metal or metalloid to those atoms.", "Electrons between the atoms, as in an electride, count as an atom's unless the density has a maximum there.", "The values leave out spin–orbit coupling.", "The remaining notes are on the crystal's structure and ground state.", "Dy is calculated as trivalent, with its 4f electrons held in the core, so their moment and levels are left out. Its PAW file is pslibrary's, regenerated with an added f projector that was set by agreement with VASP.", "r²SCAN puts the magnetic metals Cr, Fe and Co too low in energy beside many of their compounds, so one that has been made can seem unstable, most of all where that element is among its competing phases.", "A non-collinear magnetic order, of which none was calculated, may be lower.", "The ground state's values with spin–orbit coupling are our DFT code's without it, plus the changes that VASP finds in r²SCAN, since our DFT code can't add it with our PAW files that hold 4f electrons in the core.", "r²SCAN can give a metal moments that are too large, or that the real one lacks, and can choose the wrong order."], "caution": "The crystal's structure or ground state is in some doubt; see the notes after the results.", "structure": {"cell": {"a": 7.344, "b": 4.584, "c": 7.437}, "sites": [["Dy", "4c", 0.024, 0.25, 0.2119], ["Co", "4c", 0.3429, 0.25, 0.9335], ["Sn", "4c", 0.2084, 0.25, 0.6026]], "relaxed_in": "r²SCAN", "starting_structure": "a calculated one from the Materials Project"}, "values": {"mean_charges_e": {"Dy": 1.47, "Co": -0.57, "Sn": -0.9}, "mean_basin_volumes_Å3": {"Dy": 17.7, "Co": 17.6, "Sn": 27.2}}, "ground_state": {"method": "r²SCAN", "program": "our DFT code", "energy_above_hull_meV_per_atom": 51, "magnetic_order_without_4f_moments": "antiferromagnetic"}, "notes_on_the_results": {"notes": ["The remaining notes are on the crystal's structure and ground state.", "Learned potentials relaxed some other structures of this formula and put them higher, and DFT didn't calculate them, so one may still be lower."]}, "run_times": {"this_property": ["Our DFT code, r²SCAN single point with Bader charges (12 atoms, 350 k-points, spin-polarised): 72 s on 16 vCPUs (AMD EPYC)."]}}